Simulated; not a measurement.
{"formula": "K2Cu2HfSe4", "space_group": "C2/m", "property": "Bader charges", "method": {"name": "r²SCAN, with Bader's analysis of the density", "program": "our DFT code", "known_error": "In our tests on over 100 crystals, our DFT code's and VASP's mean charges of an element differed by 0.01 e in the median, and by about 0.3 e at most, in perchlorates, where our DFT code's match a calculation with all the electrons."}, "notes": ["Sites are numbered by element in the order of the structure's list, and are given only where an element's atoms differ by 0.05 e or more.", "A Bader charge is not an oxidation state: in a salt it's usually smaller, and in an alloy it also counts how the atoms share the space.", "Our own script averages the atoms' charges, and gives any maximum of the density on a bond between two like atoms of a non-metal or metalloid to those atoms.", "The values leave out spin–orbit coupling.", "The remaining notes are on the crystal's structure and ground state.", "r²SCAN puts Cu's and Ag's filled d levels too high, so such a compound's gap is typically 0.6 to 1.1 eV too narrow, and can close."], "values": {"mean_charges_e": {"K": 0.8, "Cu": 0.35, "Hf": 2.1, "Se": -1.1}, "charges_of_unlike_sites_e": {"Se1": -1.03, "Se2": -1.17}, "mean_basin_volumes_Å3": {"K": 20.8, "Cu": 13.7, "Hf": 13.5, "Se": 31.6}}, "structure": {"cell": {"a": 14.486, "b": 3.936, "c": 7.763, "beta": 109.32}, "sites": [["K", "4i", 0.136, 0, 0.5659], ["Cu", "4i", 0.3156, 0, 0.0124], ["Hf", "2a", 0, 0, 0], ["Se", "4i", 0.1942, 0, 0.1828], ["Se", "4i", 0.4823, 0, 0.228]], "relaxed_in": "r²SCAN", "starting_structure": "a calculated one from the Alexandria database"}, "ground_state": {"method": "r²SCAN", "program": "our DFT code", "energy_above_hull_meV_per_atom": 1, "magnetic_order": "none"}, "run_times": {"this_property": ["Our DFT code, r²SCAN single point with Bader charges (9 atoms, 200 k-points): 30 s on 4 vCPUs (Intel Xeon)."]}}